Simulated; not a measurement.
{"formula": "Rb2SbB3O8", "space_group": "P2_1/c", "property": "point defect", "of": {"defect": "Si on Sb's site"}, "method": {"name": "r²SCAN supercell at one k-point, searched from several starting structures in PBEsol, relaxed in VASP, given its energies by single points in our DFT code, corrected for its size, and set against HSE06's band edges", "program": "VASP 6.6.1 for the supercells' structures, with our DFT code for their energies, our DFT code for the band edges and the permittivity, and pydefect 0.10.1 for the correction", "known_error": "Twenty-four acceptors' levels were 0.26 eV from measured ones on average, and mostly too deep, and localised holes were up to 0.8 eV too deep; formation energies were 0.5 eV off for Schottky and Frenkel pairs, nearly all in halides, and a like calculation of neutral oxygen vacancies was 0.8 eV off. All those tests but the oxygen vacancies' had VASP's energies for the supercells, and not our DFT code's. The cells weren't relaxed again in our DFT code, which would usually change the energies only slightly. A capture's relaxation and emission peak are more sensitive to that."}, "notes": ["Charges from +1 to −1 were calculated, in a supercell of 112 atoms whose images lie 11.5 Å apart. There, at one mean-value k-point, away from Γ, VASP relaxed nine defect structures with PBEsol, and then, with r²SCAN, the best at each charge that the defect held. A relaxation stops, often at its first step in the second functional, once it is predicted to gain under 4 meV more in the first or 8 meV in the second, and that gain is counted. One that runs out of steps may have up to 50 meV left. The size correction (after Kumagai and Oba) uses a static permittivity of 6.2 to 7.1 by axis.", "The remaining notes are on the crystal's structure and ground state.", "The gap in r²SCAN is typically 20 to 30% too narrow, by our tests."], "caution": "Some of these results are doubtful; see the notes after them.", "values": {"host_band_gap_eV": 5.67, "stable_charges": [0, -1], "further_charges_may_be_stable": true, "transition_levels": [{"charges": "0/-1", "above_valence_band_eV": 2.62, "below_conduction_band_eV": 3.05, "kind": "hole localised at the defect"}], "formation_energy_with_fermi_level_at_valence_band_top_eV": {"0": 2.39, "-1": 5.01}, "formation_energy_with_fermi_level_in_mid_gap_eV": 2.18, "growth_for_these_energies": {"favours_the_defect": "most", "chemical_potentials_from_elements_at_0_K_eV": {"Si": -7.16, "Sb": -2.84}, "in_equilibrium_with": ["O₂ gas at 1000 K and 1 bar", "solid Rb₂B₄O₇ from the Materials Project", "solid RbSbSiO₅ (structure by analogy)"]}, "unpaired_electrons": {"0": 1, "-1": 0}, "capture_of_a_carrier": {"charge_before": 0, "captures": "electron", "zero_phonon_line_eV": 3.05, "relaxation_energy_eV": 1.35, "mean_phonon_energy_meV": 94, "huang_rhys_factor": 14.4, "classical_barrier_to_nonradiative_capture_eV": 0.53, "emission_peak_if_radiative_eV": 1.7, "emission_width_at_300_K_eV": 0.86}}, "structure": {"cell": {"a": 5.97, "b": 11.368, "c": 11.376, "beta": 103.67}, "sites": [["Rb", "4e", 0.2103, 0.0995, 0.416], ["Rb", "4e", 0.2504, 0.0977, 0.0175], ["Sb", "4e", 0.3695, 0.6902, 0.7193], ["B", "4e", 0.0989, 0.1666, 0.7073], ["B", "4e", 0.2423, 0.7405, 0.4468], ["B", "4e", 0.3332, 0.5237, 0.2046], ["O", "4e", 0.0155, 0.736, 0.9015], ["O", "4e", 0.0479, 0.6526, 0.7068], ["O", "4e", 0.1507, 0.0499, 0.6631], ["O", "4e", 0.2907, 0.641, 0.1806], ["O", "4e", 0.3094, 0.2276, 0.7701], ["O", "4e", 0.3078, 0.6614, 0.5416], ["O", "4e", 0.4159, 0.7153, 0.8979], ["O", "4e", 0.4506, 0.5175, 0.7403]], "relaxed_in": "r²SCAN", "starting_structure": "a measured one from the Crystallography Open Database"}, "ground_state": {"method": "r²SCAN", "program": "our DFT code", "energy_above_hull_meV_per_atom": 0, "magnetic_order": "none"}, "notes_on_the_results": {"notes": ["Aligned by the mean electrostatic potential, HSE06's valence-band top lies 0.85 eV below r²SCAN's, and its conduction-band bottom 0.36 eV above r²SCAN's, whose gap is 4.46 eV with the supercell's settings. These values leave out spin–orbit coupling, which hardly changes the ground state's gap. Unless it is said below, a deep level stays put while those edges move, so its depth changes by that edge's shift.", "The formation energies and levels are from single points in our DFT code with r²SCAN, at the same k-point, on the structures that VASP relaxed: the perfect cell's and the defect's at charges of +1, 0 and −1, and also as the trapped hole distorts it. The elements' energies are our DFT code's too, as the chemical potentials are. The structures, the spins, the orbitals that decide which states count and the relaxation that follows a capture are VASP's. So are r²SCAN's own gap and band edges above, and the energy by which the perfect crystal traps a carrier, which therefore compares only roughly with the energies here.", "At the level (0/−1) the hole is localised on a single O (one with 1 B, 2 Rb and 1 Si neighbours). Its energy is taken from the orbital that it empties, in the distorted cell with that orbital filled, since r²SCAN would spread it out, and moves with the valence-band top from r²SCAN to HSE06. It isn't known whether the defect can turn positive, since no starting structure put a second hole into the first one's distortion.", "At a charge of −1, it has 6 O at 1.78 to 1.87 Å, where Sb had 6 O at 1.94 to 2.02 Å. At a charge of 0 the defect has the localised hole. 81% of its orbital is on one O. The O's bond to B, of 1.43 Å, lengthens by 0.11 Å, its bond to Si, of 1.78 Å, lengthens by 0.19 Å, and its 2 bonds to Rb, of 2.84 to 3.26 Å, lengthen by between 0.08 and 0.17 Å.", "At a charge of 0 the defect can capture an electron from the conduction-band bottom, which frees 3.05 eV. The atoms then move, by 3.3 amu^½ Å in mass-weighted distance, and give 1.35 eV to phonons, so the emission peaks at 1.70 eV. Of that relaxation, 0.35 eV is the correction for the cell's size, mostly for the ions' polarisation beyond it. The motion and its forces are only those within the cell. By the forces that set off that motion, the phonons' mean energy is 94 meV, and so the Huang–Rhys factor is 14. That makes the band 0.84 eV wide at half its height in the cold, and 0.86 eV at 300 K. The two states' parabolas cross 0.53 eV up, which is the classical barrier to capture without light. Any error in HSE06's gap passes into these energies. Stiff modes rule the phonons' mean energy, so the Huang–Rhys factor is a lower bound. The electron is taken from its band's edge, though by this method it first traps itself in this crystal, by 1.15 eV, which would lower the zero-phonon line by as much. In our tests in GaN, this method's emission peaks were 0.15 to 0.9 eV too low.", "These further numbers aren't settled. A state at a charge of +1 isn't counted, since this method can't put a further, loosely held hole on the same footing as the trapped first one. If it is counted, then by r²SCAN's own states, at +1, 0 and −1, without the trapped one, (+1/0) lies 0.61 eV above the valence-band top.", "By this method a hole also traps itself in the perfect crystal, by 1.07 eV, so no more than the rest of its depth binds it to the defect.", "O₂ is taken as no richer than at 1000 K and 1 bar, and all else is at 0 K. With the Fermi level less than 0.66 eV below the conduction-band bottom its energy is below zero, so it would form until it had pushed the Fermi level back.", "Only the nearest neighbours are listed, so longer bonds may be left out. HSE06 often makes so wide a gap too narrow, by a few tenths of an eV or, in the widest, by over 2 eV, so levels may lie further from one edge or both than is given, and one just inside the true gap may be missed. The edges' error also passes into the formation energies of charged states, and of those with a shallow or localised carrier."]}, "run_times": {"this_property": ["Our DFT code, r²SCAN single point (56 atoms, 16 k-points): 12 s on 16 vCPUs (Intel Xeon).", "Our DFT code, HSE06 single point with band energies (56 atoms, 8 k-points, bands at 1 k-point): 4.4 min on 32 vCPUs (Intel Xeon).", "Our DFT code, r²SCAN single point with band energies (56 atoms, 36 k-points, bands at 4 k-points): 16 s on 16 vCPUs (Intel Xeon).", "Our DFT code, r²SCAN DFPT Γ-point phonons, permittivity and Born charges with their ground state (56 atoms, 16 k-points, further k-points of its own for the field's response): 2.1 min on 16 vCPUs (AMD EPYC).", "pydefect, finite-size charge corrections, 18 runs: 2 to 5 s each on 4 vCPUs, summing to 46 s.", "Our DFT code, r²SCAN single point, 5 runs (112 atoms, 1 k-point): from 44 s to 87 s (spin-polarised) on 4 vCPUs (Intel Xeon), summing to 4.7 min.", "Our DFT code, r²SCAN single point with band energies (56 atoms, 36 k-points, bands at 12 k-points): 84 s on 4 vCPUs (Intel Xeon).", "Its runs, timed or not, include those on the perfect crystal, and any on an element, but not those behind its hull of competing phases."]}}